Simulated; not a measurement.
{"formula": "Co2Ga3", "space_group": "P-3m1", "property": "surface energy and work function", "of": {"face": "(0 0 0 1)", "termination": "Ga, with Co at 1.11 Å beneath it as cut"}, "method": {"name": "r²SCAN on a slab", "program": "dft", "known_error": "In our r²SCAN tests on four faces of Fe and Ni, work functions were 0.25 to 1.0 eV too low, and Fe's mean surface energy matched measurement; other magnets' are untested."}, "notes": ["Those differ slightly, which adds to the error of any difference between the runs, and can by itself fail a check.", "The slab was started in the crystal's magnetic order, and no other was tried at the face.", "The surface stress is rough: in our test on one face of a metal, it went from 0.8 to 1.9 N/m with the mesh and the thickness.", "The moments are sizes, for each element's outermost atoms, however deep those lie. Each is within a sphere whose radius is about 0.4 of its atom's shortest bond, so a change in that bond at the face changes the value by that alone.", "The cut breaks 21.6 Ga–Ga (2.66 Å) and 14.4 Co–Ga (2.43 Å) bonds per nm², for the two new faces together.", "The slab is bare and stoichiometric. A learned potential (PET-OMat) chose its cut and starting positions, from which r²SCAN relaxed it. A reconstruction may have been missed, and no other thickness was tried.", "The remaining notes are on the crystal's structure and ground state.", "r²SCAN puts the magnetic metals Cr, Fe and Co too low in energy beside many of their compounds, so one that has been made can seem unstable, most of all where that element is among its competing phases.", "r²SCAN can give a metal moments that are too large, or that the real one lacks, and can choose the wrong order."], "caution": "The crystal's structure or ground state is in some doubt; see the notes after the results.", "values": {"surface_energy_J_per_m2": 1.61, "work_function_eV": 4.73, "tensile_surface_stress_averaged_over_directions_N_per_m": 1.5, "outer_atoms_move_out_from_slab_middle_A": {"Ga": -0.07}, "moment_within_spheres_of_topmost_atoms_μB": {"Co": 0.23}, "their_moment_within_spheres_in_the_crystal_μB": {"Co": 0.71}}, "structure": {"cell": {"a": 4.003, "c": 4.856}, "sites": [["Co", "2d", "1/3", "2/3", 0.1361], ["Ga", "1a", 0, 0, 0], ["Ga", "2d", "1/3", "2/3", 0.6363]], "relaxed_in": "r²SCAN", "starting_structure": "a calculated one from the Alexandria database", "slab": {"atoms": 15, "thickness_A": 14.6, "surface_cell": {"a": 4.0, "b": 4.0, "gamma": 120.0}}}, "ground_state": {"method": "r²SCAN", "program": "dft", "energy_above_hull_meV_per_atom": 33, "magnetic_order": "ferromagnetic", "kind_of_order_is_decided_in_this_method": false}, "notes_on_the_results": {"notes": ["The remaining notes are on the crystal's structure and ground state.", "The magnetic order is undecided, since the lowest states are too close to rank with confidence."]}, "run_times": {"this_property": ["The learned potential PET-OMat, first guess at the structure, which DFT may not use (5 atoms): 10 s on 4 vCPUs (Intel Xeon).", "The learned potential PET-OMat, screening and relaxations of candidate slabs, 3 runs (at most 96 atoms): from 38 s (1 face) to 2.6 min (12 faces) on 16 vCPUs, summing to 3.9 min.", "r²SCAN relaxation in a fixed cell (20 atoms, 81 k-points, spin-polarised, cell with vacuum, 7 steps): 6 s on one H100 GPU.", "r²SCAN single point, 3 runs (spin-polarised): from 27 s (5 atoms, 14×14×14 k-mesh) to 5.7 min (20 atoms, 196 k-points, cell with vacuum) on 4 vCPUs (Intel Xeon), summing to 8.8 min.", "r²SCAN single point (5 atoms, 4,508 k-points, spin-polarised): 1.8 min on 16 vCPUs (Intel Xeon Platinum 8259CL).", "r²SCAN single point (10 atoms, 1,596 k-points, spin-polarised): 6 s on one H100 GPU.", "r²SCAN relaxation in a fixed cell, 2 runs (spin-polarised, cell with vacuum): 18 s (15 atoms, 81 k-points, 7 steps) and 2.7 min (30 atoms, 36 k-points, 6 steps) on 16 vCPUs (Intel Xeon).", "r²SCAN single point, 3 runs (spin-polarised, cell with vacuum): from 26 s (15 atoms, 196 k-points) to 2.5 min (30 atoms, 84 k-points) on 16 vCPUs (Intel Xeon), summing to 4.6 min.", "r²SCAN relaxation in a fixed cell (15 atoms, 72 k-points, spin-polarised, cell with vacuum, 4 steps): 16 min on 16 vCPUs (Intel Xeon).", "Together these used 8.3 vCPU-hours and 12 s of an H100.", "These runs were for 4 cuts of its faces together."]}}